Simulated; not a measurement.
{"fragment": "Si2H6", "formula": "Si2H6", "covered_by": "Cl*, 10 in the cell, or 8.1 a nm²", "face": "tetragonal MoSi₂(112)", "about": "Part of a network of reactions for the thermal atomic layer deposition of MoSi2 on itself. The slab was cut from the crystal at rev-vdW-DF2's lattice (a = 3.215, c = 7.867 Å), and is 8.3 Å thick, with its lowest 57% of atoms held and Si outermost. In rev-vdW-DF2 it had the lowest surface energy of 19 endings of 9 low-index faces that aren't polar, each in its smallest cell, at chemical potentials midway between those of the film's equilibria with its two neighbouring solids. In rev-vdW-DF2's tests of this slab with Cl, CO and an adatom, a finer k-mesh than the energies' moved an energy of adsorption by up to 0.02 eV (1.8%), a wider cell (where the site was the same) by 0.03 eV (2.3%), and more held layers by 0.09 eV (7.4%), where the percentages are of those energies' mean size. Its outer atoms shift off their symmetric places, in patterns that lie within 0.02 eV a cell of one another. The film is taken to be this form of the crystal, though it may grow in another, or be amorphous.", "method": "Plane-wave PAW DFT in our DFT code. rev-vdW-DF2 made the structures and vibrations, from starts that learned potentials proposed, and r²SCAN+rVV10, optB88-vdW and RPBE are single points on those structures. optB88-vdW is close kin to rev-vdW-DF2, so their agreement shows little. RPBE has no dispersion, so it binds large fragments too weakly, to the slab and to each other. A star marks what is adsorbed. Energies are electronic, with no zero-point energy unless they say so. PET-MAD ran with D3 dispersion. The slab is Mo24Si60, with its lowest 48 atoms held, in a cell of 1.24 nm² by 27.5 Å, with a dipole correction. Its k-mesh is 2×2 shifted for structures and 3×3 for energies, which are extrapolated from a Gaussian smearing of 0.2 eV. Each energy had a search for lower electronic states. rev-vdW-DF2's also tested for a magnet, and the other methods have spin only where it found one. In a bond or a structure the slab's atoms are marked (s) and the layer's (l), and z is from the slab's highest atom under the layer alone. Atoms count as bonded within 1.22 times the sum of their covalent radii plus 0.1 Å, and hollows of different stacking aren't told apart. Wavenumbers are with the slab held still, so by the reduced mass the stretch of a bond to one of its atoms is too low, by up to about half where that atom is much the lighter. The layer is held still too, so the stretch of a heavy atom's bond to one of its light atoms can be several times too low. The layer's copies are spectators, and whatever the equation names is added to them. Every structure has that same count, which stay whole on the slab but are arranged anew, and its energy is taken against the layer alone, as its own search arranged it, which needn't be the lowest way. What is added can squeeze the spectators into the rest of a small cell, which can cost more than on a wide face at this coverage. Only a metal atom that is added, bare or in a complex, may bond to spectators, and not if one of its ligands is their like. Any other bond to one counts as another species, and so as another step. Whether such a layer would form, or last at a process's temperature, isn't tested here.", "the_layer_alone_in_rev-vdW-DF2": {"copies_by_their_bonds": {"Cl to 1 Si": 7, "Cl to 1 Mo and 1 Si": 3}, "it_rebuilds_the_face": "It moves atoms of the slab by up to about 1.3 Å."}, "known_errors": ["Against 9 binding energies of H, O and small molecules on Ru, Rh and Ir, derived from measurements, the mean absolute error was 0.33 eV (29% of the mean size) in rev-vdW-DF2, 0.49 (43%) in r²SCAN+rVV10, 0.33 (29%) in optB88-vdW and 0.29 (25%) in RPBE. In rev-vdW-DF2, all of them were too strong. RPBE's error is mostly that of NH₃ and two alkanes, which it binds too weakly or not at all. In rev-vdW-DF2, 7 differences between them of over 0.2 eV (0.61 on average) were 25% off, and 100% had the right sign. So rev-vdW-DF2 missed our pass mark (0.2 eV and 25%, with differences under 50% off and 85% right in sign). Trends between faces are barely tested. No measured case had a halogen, a precursor or a large ligand, or was on Mo or a compound.", "That check is of clean faces. Among spectators only two values were checked, water's binding among O on Ru and CO's barrier to burning among O on Rh (with 0.44 of a layer, against the measured 0.5), and the mean absolute error was 0.18 eV (20% of the mean size) in rev-vdW-DF2, 0.33 (37%) in r²SCAN+rVV10, 0.18 (21%) in optB88-vdW and 0.27 (30%) in RPBE. These are too few for a pass.", "A lower arrangement may exist. A fragment that is no step's reactant has seldom had such a start.", "Of 161 random states and tops on covered faces, a search twice as long from another seed found one lower by over 0.1 eV for 29 (18%), by 1.12 eV at most, and only a higher one for 25. It found one for 1 of the 2 that had none.", "In 14 random cases with no spin in the narrower cells, VASP's r²SCAN+rVV10 gave the saddles' heights over their two ends within 0.008 eV of this program's on average (1.0% of their mean size), and 0.04 eV at worst."], "search": "The learned potential PET-MAD relaxed 112 starts, and then 64 changes to the lowest. The starts brought the free molecule down onto the layer or into a hole in it, or took its poses from the clean face, so a lower form may lie behind a barrier. Some were set aside, as one of the slab's atoms left its site (2 starts); a spectator rose out of contact with the slab (1 start). Another learned potential relaxed the lowest again. DFT relaxed 5 of the proposed structures.", "reaction": "Si2H6(g) → Si2H6*", "its_energy_eV": {"covered": {"rev-vdW-DF2": -0.37, "r²SCAN+rVV10": -0.36, "optB88-vdW": -0.5, "RPBE": 0.33, "range": "0.83 eV, 213% of their mean size (0.14 eV without RPBE)", "signs": "differ, but only by RPBE's"}, "clean": {"rev-vdW-DF2": -0.39, "r²SCAN+rVV10": -0.38, "optB88-vdW": -0.46, "RPBE": 0.21}}, "rise_from_the_clean_face_eV": {"rev-vdW-DF2": 0.02, "r²SCAN+rVV10": 0.01, "optB88-vdW": -0.04, "RPBE": 0.13, "range": "0.17 eV, of values near zero (0.06 eV without RPBE)", "signs": "differ, but only by RPBE's"}, "in_rev-vdW-DF2": {"bonded": "it lies clear of the slab", "bonded_on_the_clean_face": "no bond to the slab", "bonds_to_the_slab_Å": "none, and the nearest contact is 2.97 Å", "own_bonds_Å": {"Si1–H2": 1.5, "Si1–H3": 1.49, "Si1–H4": 1.49, "Si1–Si5": 2.35, "Si5–H6": 1.5, "Si5–H7": 1.5, "Si5–H8": 1.49}, "bader_charge_e": 0.03, "bader_charges_e": {"Si1": 1.94, "H2": -0.64, "H3": -0.64, "H4": -0.64, "Si5": 1.94, "H6": -0.64, "H7": -0.64, "H8": -0.64}, "work_function_eV": {"the_layer_alone": 5.7, "with_it": 5.64}, "wavenumbers_cm-1": "44 44 56 69 102 138 230 372 399 424 610 621 807 882 901 909 920 923 2104 2142 2146 2152 2159 2163", "to_the_nearest_spectators_Å": ["H2–Cl(l) 3.22", "H3–Cl(l) 3.53", "Si1–Cl(l) 3.59"], "structure_Å": "Si1 0.00 0.00 3.93; H2 -0.93 -1.03 3.37; H3 -0.52 1.35 3.56; H4 0.01 -0.12 5.42; Si5 2.17 -0.34 3.10; H6 2.65 -1.70 3.49; H7 2.19 -0.25 1.60; H8 3.11 0.69 3.64; Cl(l) -1.49 -3.55 1.45; Cl(l) -1.77 4.23 1.96; Cl(l) -0.57 0.27 0.40"}, "notes_on_the_results": {"doubts": ["Si2H6*, with the layer, moves an atom of the slab by about 1.36 Å, so it doesn't simply lie on the face as that was cut."]}, "run_times": ["a search for a fragment's layers with the learned potential PET-MAD (102 atoms): 1,778 s on 16 vCPUs (AMD EPYC).", "anneals by molecular dynamics, and relaxations with a learned potential, and not DFT (94 atoms): 93 s on one shared H100.", "relaxations with a learned potential, and not DFT, 2 runs (94 to 102 atoms): 1 to 2 s each on one shared H100.", "rev-vdW-DF2 relaxation of a slab in our DFT code, 9 runs (94 to 102 atoms): 45 to 314 s each on 16 vCPUs (AMD EPYC, Intel Xeon).", "rev-vdW-DF2 single point on a slab in our DFT code, with a search for lower electronic states, 4 runs (94 to 102 atoms): 84 to 475 s each on 16 vCPUs (AMD EPYC, Intel Xeon).", "a search for a fragment's poses with the learned potential PET-MAD (92 atoms): 175 s on 16 vCPUs (AMD EPYC).", "a search for a fragment's poses among spectators with the learned potential PET-MAD (102 atoms): 913 s on 16 vCPUs (AMD EPYC).", "r²SCAN+rVV10 single point on a slab in our DFT code, with a search for lower electronic states, 2 runs (94 to 102 atoms): 218 to 399 s each on 16 vCPUs (Intel Xeon).", "optB88-vdW single point on a slab in our DFT code, with a search for lower electronic states, 2 runs (94 to 102 atoms): 54 to 60 s each on 16 vCPUs (Intel Xeon).", "RPBE single point on a slab in our DFT code, with a search for lower electronic states, 2 runs (94 to 102 atoms): 41 to 69 s each on 16 vCPUs (AMD EPYC, Intel Xeon).", "rev-vdW-DF2 force constants of an adsorbate by finite differences in our DFT code, 2 runs (102 atoms): 678 to 682 s each on 16 vCPUs (Intel Xeon)."]}